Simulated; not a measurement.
{"formula": "Rb3InS3", "space_group": "C2/m", "property": "Bader charges", "method": {"name": "r²SCAN+rVV10, with Bader's analysis of the density", "program": "our DFT code", "known_error": "In our tests on over 100 crystals, our DFT code's and VASP's mean charges of an element differed by 0.01 e in the median, and by about 0.3 e at most, in perchlorates, where our DFT code's match a calculation with all the electrons."}, "notes": ["Sites are numbered by element in the order of the structure's list, and are given only where an element's atoms differ by 0.05 e or more.", "A Bader charge is not an oxidation state: in a salt it's usually smaller, and in an alloy it also counts how the atoms share the space.", "Our own script averages the atoms' charges, and gives any maximum of the density on a bond between two like atoms of a non-metal or metalloid to those atoms.", "The remaining notes are on the crystal's structure and ground state.", "The gap in r²SCAN+rVV10 is typically 20 to 30% too narrow, by our tests."], "values": {"mean_charges_e": {"Rb": 0.81, "In": 1.25, "S": -1.23}, "charges_of_unlike_sites_e": {"S1": -1.18, "S2": -1.25}, "mean_basin_volumes_Å3": {"Rb": 29.6, "In": 19.3, "S": 39.8}}, "structure": {"cell": {"a": 8.958, "b": 13.479, "c": 7.861, "beta": 101.36}, "sites": [["Rb", "4g", 0, 0.1768, 0], ["Rb", "4h", 0, 0.2465, 0.5], ["Rb", "4i", 0.3887, 0, 0.1458], ["In", "4i", 0.176, 0, 0.6486], ["S", "4i", 0.1013, 0, 0.3213], ["S", "8j", 0.199, 0.351, 0.2228]], "relaxed_in": "r²SCAN+rVV10", "starting_structure": "a calculated one from the Materials Project"}, "ground_state": {"method": "r²SCAN+rVV10", "program": "our DFT code", "energy_above_hull_meV_per_atom": 0, "magnetic_order": "none"}, "notes_on_the_results": {"notes": ["The basins leave out 2% of the cell, where the density is under 0.001 electrons per bohr³."]}, "run_times": {"this_property": ["Our DFT code, r²SCAN+rVV10 single point with Bader charges (14 atoms, 96 k-points): 15 s on 16 vCPUs (AMD EPYC)."]}}